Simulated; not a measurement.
{"material": "amorphous Y₀.₅Zr₀.₅O₁.₂₇N₀.₃₂ on 4H-SiC", "family": "amorphous insulators on GaN and silicon carbide", "design": {"channel": "4H-SiC", "host": "Y", "guest": "Zr", "share": 0.5, "nitrogen": 0.2}, "what": "one periodic stack of amorphous Y₀.₅Zr₀.₅O₁.₂₇N₀.₃₂ and 4H-SiC(0001), with two interfaces", "formula": "Y18Zr18C120H24N14O54Si120", "method": "Quenched from the melt with the learned potential PET-MAD, and partly relaxed in r²SCAN with the channel's inner planes held. The barriers use this stack's line-up, HSE06 edges for the channel, and dielectric-dependent PBE0 edges for the vibrating glass. The channel is two mirrored halves, whose backs are capped with hydrogen and face each other across a gap.", "check_against_measurements": {"summary": "Barriers for holes were compared with 18 photoemission values from three groups, mostly of simple oxides on GaN. A change of insulator within one group's values was 0.63 eV off, against 1.03 eV for predicting no change, but among the metal oxides alone it was hardly better than predicting no change. Barriers for electrons failed the same check (1.6 eV off, no better than no change), and oxynitrides, the interface's own dipole and the other properties are unchecked.", "properties": {"barrier for holes": {"bar": "missed, with an error in a change of 0.63 eV, where 0.5 was allowed and predicting no change gives 1.03", "least_change_taken_as_resolved": "0.65 eV"}}, "failed": {"barrier for electrons": "an error in a change of 1.63 eV, against a bar of 0.50 and 1.60 for predicting no change"}}, "known_limit": "Against 12 measured cases on GaN and SiC, ten of this method's conduction edges were within about 0.8 eV, as often high as low. MgO's was about 3 eV too low, and that of an oxide of Al and Ti 1.5 eV too high. So a change in the barrier for electrons between insulators was no better than predicting none.", "caveats": ["By our own rule, a cell is partly crystallised if its cations' strongest Bragg peak is over half a perfect crystal's. Glassy ones have 0.15 to 0.4 of it, and some lie between.", "The hybrid's gaps of these glasses can miss those of real films by about 2 eV either way. Silica's is 9.9 eV against a measured 8.9 (Afanas'ev and Stesmans, 2000), and MgO's barriers on GaN are 2.3 eV for holes and 0.1 for electrons, against a measured 1.2 and 2.8 (Supardan and colleagues, 2019)."], "quench_ps": 13.8, "partly_crystallised": false, "strongest_bragg_peak_of_the_cations": 0.388, "barriers_ev": {"electrons": -0.027, "holes": 1.393}, "r2scan_gap_at_one_k_point_ev": 2.126, "largest_force_left_ev_angstrom": 0.165, "structure_from_learned_potential": {"lattice_angstrom": [[9.228, 5.328, 0.0], [-9.228, 5.328, 0.0], [0.0, 0.0, 44.456]], "sites_fractional": [["Si", 0.0008, 0.4964, 0.6174], ["Si", 0.1619, 0.8322, 0.6158], ["Si", 0.9975, 0.9989, 0.6166], ["Si", 0.1657, 0.3331, 0.6173], ["Si", 0.3322, 0.6701, 0.6163], ["Si", 0.3361, 0.1688, 0.617], ["Si", 0.4971, 0.4978, 0.6163], ["Si", 0.6629, 0.8345, 0.6172], ["Si", 0.4957, 0.9978, 0.6161], ["Si", 0.667, 0.3359, 0.6172], ["Si", 0.8309, 0.6671, 0.616], ["Si", 0.8285, 0.1635, 0.6188], ["C", 0.164, 0.6654, 0.6025], ["C", 0.3307, 0.0002, 0.6026], ["C", 0.1671, 0.1666, 0.6035], ["C", 0.3316, 0.5011, 0.603], ["C", 0.4986, 0.8337, 0.6019], ["C", 0.5007, 0.3339, 0.6023], ["C", 0.6634, 0.6667, 0.603], ["C", 0.8311, 0.9992, 0.6029], ["C", 0.6639, 0.1671, 0.6034], ["C", 0.8346, 0.5004, 0.6031], ["C", 0.9968, 0.8331, 0.602], ["C", 0.9977, 0.3298, 0.6031], ["Si", 0.166, 0.6661, 0.5599], ["Si", 0.333, 0.0003, 0.5598], ["Si", 0.1667, 0.1667, 0.5602], ["Si", 0.3328, 0.5002, 0.5601], ["Si", 0.5, 0.8334, 0.5596], ["Si", 0.5001, 0.3332, 0.5598], ["Si", 0.666, 0.6669, 0.56], ["Si", 0.8329, 0.0001, 0.5602], ["Si", 0.6664, 0.1669, 0.5604], ["Si", 0.8337, 0.4999, 0.5601], ["Si", 0.9993, 0.8333, 0.5596], ["Si", 0.9994, 0.3324, 0.5604], ["C", 0.1667, 0.5, 0.5458], ["C", 0.3333, 0.8333, 0.5458], ["C", 0.1667, 1.0, 0.5458], ["C", 0.3333, 0.3333, 0.5458], ["C", 0.5, 0.6667, 0.5458], ["C", 0.5, 0.1667, 0.5458], ["C", 0.6667, 0.5, 0.5458], ["C", 0.8333, 0.8333, 0.5458], ["C", 0.6667, 1.0, 0.5458], ["C", 0.8333, 0.3333, 0.5458], ["C", 0.0, 0.6667, 0.5458], ["C", 0.0, 0.1667, 0.5458], ["Si", 0.1667, 0.5, 0.5032], ["Si", 0.3333, 0.8333, 0.5032], ["Si", 0.1667, 1.0, 0.5032], ["Si", 0.3333, 0.3333, 0.5032], ["Si", 0.5, 0.6667, 0.5032], ["Si", 0.5, 0.1667, 0.5032], ["Si", 0.6667, 0.5, 0.5032], ["Si", 0.8333, 0.8333, 0.5032], ["Si", 0.6667, 1.0, 0.5032], ["Si", 0.8333, 0.3333, 0.5032], ["Si", 0.0, 0.6667, 0.5032], ["Si", 0.0, 0.1667, 0.5032], ["C", 0.1667, 0.6667, 0.489], ["C", 0.3333, 0.0, 0.489], ["C", 0.1667, 0.1667, 0.489], ["C", 0.3333, 0.5, 0.489], ["C", 0.5, 0.8333, 0.489], ["C", 0.5, 0.3333, 0.489], ["C", 0.6667, 0.6667, 0.489], ["C", 0.8333, 0.0, 0.489], ["C", 0.6667, 0.1667, 0.489], ["C", 0.8333, 0.5, 0.489], ["C", 0.0, 0.8333, 0.489], ["C", 0.0, 0.3333, 0.489], ["Si", 0.1667, 0.6667, 0.4465], ["Si", 0.3333, 0.0, 0.4465], ["Si", 0.1667, 0.1667, 0.4465], ["Si", 0.3333, 0.5, 0.4465], ["Si", 0.5, 0.8333, 0.4465], ["Si", 0.5, 0.3333, 0.4465], ["Si", 0.6667, 0.6667, 0.4465], ["Si", 0.8333, 0.0, 0.4465], ["Si", 0.6667, 0.1667, 0.4465], ["Si", 0.8333, 0.5, 0.4465], ["Si", 0.0, 0.8333, 0.4465], ["Si", 0.0, 0.3333, 0.4465], ["C", 1.0, 0.5, 0.4325], ["C", 0.1667, 0.8333, 0.4325], ["C", 0.0, 0.0, 0.4325], ["C", 0.1667, 0.3333, 0.4325], ["C", 0.3333, 0.6667, 0.4325], ["C", 0.3333, 0.1667, 0.4325], ["C", 0.5, 0.5, 0.4325], ["C", 0.6667, 0.8333, 0.4325], ["C", 0.5, 1.0, 0.4325], ["C", 0.6667, 0.3333, 0.4325], ["C", 0.8333, 0.6667, 0.4325], ["C", 0.8333, 0.1667, 0.4325], ["Si", 1.0, 0.5, 0.3899], ["Si", 0.1667, 0.8333, 0.3899], ["Si", 0.0, 0.0, 0.3899], ["Si", 0.1667, 0.3333, 0.3899], ["Si", 0.3333, 0.6667, 0.3899], ["Si", 0.3333, 0.1667, 0.3899], ["Si", 0.5, 0.5, 0.3899], ["Si", 0.6667, 0.8333, 0.3899], ["Si", 0.5, 1.0, 0.3899], ["Si", 0.6667, 0.3333, 0.3899], ["Si", 0.8333, 0.6667, 0.3899], ["Si", 0.8333, 0.1667, 0.3899], ["C", 0.1667, 0.6667, 0.3757], ["C", 0.3333, 0.0, 0.3757], ["C", 0.1667, 0.1667, 0.3757], ["C", 0.3333, 0.5, 0.3757], ["C", 0.5, 0.8333, 0.3757], ["C", 0.5, 0.3333, 0.3757], ["C", 0.6667, 0.6667, 0.3757], ["C", 0.8333, 0.0, 0.3757], ["C", 0.6667, 0.1667, 0.3757], ["C", 0.8333, 0.5, 0.3757], ["C", 0.0, 0.8333, 0.3757], ["C", 0.0, 0.3333, 0.3757], ["H", 0.1667, 0.6667, 0.3516], ["H", 0.3333, 0.0, 0.3516], ["H", 0.1667, 0.1667, 0.3516], ["H", 0.3333, 0.5, 0.3516], ["H", 0.5, 0.8333, 0.3516], ["H", 0.5, 0.3333, 0.3516], ["H", 0.6667, 0.6667, 0.3516], ["H", 0.8333, 0.0, 0.3516], ["H", 0.6667, 0.1667, 0.3516], ["H", 0.8333, 0.5, 0.3516], ["H", 0.0, 0.8333, 0.3516], ["H", 0.0, 0.3333, 0.3516], ["Si", 0.0048, 0.5026, 0.9972], ["Si", 0.1716, 0.835, 0.9992], ["Si", 0.0052, 0.0029, 0.9995], ["Si", 0.1703, 0.3361, 0.0022], ["Si", 0.3369, 0.6684, 0.0016], ["Si", 0.3325, 0.168, 0.9998], ["Si", 0.5034, 0.502, 0.9993], ["Si", 0.6682, 0.8406, 0.0007], ["Si", 0.5022, 0.0061, 0.0002], ["Si", 0.669, 0.3388, 0.0006], ["Si", 0.8385, 0.67, 0.0002], ["Si", 0.8354, 0.1726, 0.9982], ["C", 0.1687, 0.6678, 0.0137], ["C", 0.3351, 0.0028, 0.0139], ["C", 0.1678, 0.1678, 0.0148], ["C", 0.338, 0.5026, 0.0148], ["C", 0.5017, 0.8384, 0.0143], ["C", 0.5002, 0.3347, 0.0139], ["C", 0.6704, 0.6716, 0.0134], ["C", 0.8375, 0.0051, 0.013], ["C", 0.6693, 0.1707, 0.0139], ["C", 0.8384, 0.5037, 0.0134], ["C", 0.0043, 0.8363, 0.0134], ["C", 0.0017, 0.3366, 0.0136], ["Si", 0.1663, 0.6664, 0.0563], ["Si", 0.3336, 0.0005, 0.0565], ["Si", 0.1667, 0.1665, 0.057], ["Si", 0.3342, 0.5003, 0.057], ["Si", 0.5002, 0.8344, 0.0569], ["Si", 0.4997, 0.3334, 0.0565], ["Si", 0.6673, 0.6674, 0.0564], ["Si", 0.8344, 0.0012, 0.0562], ["Si", 0.6673, 0.1674, 0.0565], ["Si", 0.8347, 0.5006, 0.0563], ["Si", 0.0008, 0.8339, 0.0564], ["Si", 0.9997, 0.334, 0.0563], ["C", 0.1667, 0.5, 0.0707], ["C", 0.3333, 0.8333, 0.0707], ["C", 0.1667, 1.0, 0.0707], ["C", 0.3333, 0.3333, 0.0707], ["C", 0.5, 0.6667, 0.0707], ["C", 0.5, 0.1667, 0.0707], ["C", 0.6667, 0.5, 0.0707], ["C", 0.8333, 0.8333, 0.0707], ["C", 0.6667, 1.0, 0.0707], ["C", 0.8333, 0.3333, 0.0707], ["C", 0.0, 0.6667, 0.0707], ["C", 0.0, 0.1667, 0.0707], ["Si", 0.1667, 0.5, 0.1133], ["Si", 0.3333, 0.8333, 0.1133], ["Si", 0.1667, 1.0, 0.1133], ["Si", 0.3333, 0.3333, 0.1133], ["Si", 0.5, 0.6667, 0.1133], ["Si", 0.5, 0.1667, 0.1133], ["Si", 0.6667, 0.5, 0.1133], ["Si", 0.8333, 0.8333, 0.1133], ["Si", 0.6667, 1.0, 0.1133], ["Si", 0.8333, 0.3333, 0.1133], ["Si", 0.0, 0.6667, 0.1133], ["Si", 0.0, 0.1667, 0.1133], ["C", 0.1667, 0.6667, 0.1275], ["C", 0.3333, 0.0, 0.1275], ["C", 0.1667, 0.1667, 0.1275], ["C", 0.3333, 0.5, 0.1275], ["C", 0.5, 0.8333, 0.1275], ["C", 0.5, 0.3333, 0.1275], ["C", 0.6667, 0.6667, 0.1275], ["C", 0.8333, 0.0, 0.1275], ["C", 0.6667, 0.1667, 0.1275], ["C", 0.8333, 0.5, 0.1275], ["C", 0.0, 0.8333, 0.1275], ["C", 0.0, 0.3333, 0.1275], ["Si", 0.1667, 0.6667, 0.1699], ["Si", 0.3333, 0.0, 0.1699], ["Si", 0.1667, 0.1667, 0.1699], ["Si", 0.3333, 0.5, 0.1699], ["Si", 0.5, 0.8333, 0.1699], ["Si", 0.5, 0.3333, 0.1699], ["Si", 0.6667, 0.6667, 0.1699], ["Si", 0.8333, 0.0, 0.1699], ["Si", 0.6667, 0.1667, 0.1699], ["Si", 0.8333, 0.5, 0.1699], ["Si", 0.0, 0.8333, 0.1699], ["Si", 0.0, 0.3333, 0.1699], ["C", 1.0, 0.5, 0.1839], ["C", 0.1667, 0.8333, 0.1839], ["C", 0.0, 0.0, 0.1839], ["C", 0.1667, 0.3333, 0.1839], ["C", 0.3333, 0.6667, 0.1839], ["C", 0.3333, 0.1667, 0.1839], ["C", 0.5, 0.5, 0.1839], ["C", 0.6667, 0.8333, 0.1839], ["C", 0.5, 1.0, 0.1839], ["C", 0.6667, 0.3333, 0.1839], ["C", 0.8333, 0.6667, 0.1839], ["C", 0.8333, 0.1667, 0.1839], ["Si", 1.0, 0.5, 0.2265], ["Si", 0.1667, 0.8333, 0.2265], ["Si", 0.0, 0.0, 0.2265], ["Si", 0.1667, 0.3333, 0.2265], ["Si", 0.3333, 0.6667, 0.2265], ["Si", 0.3333, 0.1667, 0.2265], ["Si", 0.5, 0.5, 0.2265], ["Si", 0.6667, 0.8333, 0.2265], ["Si", 0.5, 1.0, 0.2265], ["Si", 0.6667, 0.3333, 0.2265], ["Si", 0.8333, 0.6667, 0.2265], ["Si", 0.8333, 0.1667, 0.2265], ["C", 0.1667, 0.6667, 0.2407], ["C", 0.3333, 0.0, 0.2407], ["C", 0.1667, 0.1667, 0.2407], ["C", 0.3333, 0.5, 0.2407], ["C", 0.5, 0.8333, 0.2407], ["C", 0.5, 0.3333, 0.2407], ["C", 0.6667, 0.6667, 0.2407], ["C", 0.8333, 0.0, 0.2407], ["C", 0.6667, 0.1667, 0.2407], ["C", 0.8333, 0.5, 0.2407], ["C", 0.0, 0.8333, 0.2407], ["C", 0.0, 0.3333, 0.2407], ["H", 0.1667, 0.6667, 0.2648], ["H", 0.3333, 0.0, 0.2648], ["H", 0.1667, 0.1667, 0.2648], ["H", 0.3333, 0.5, 0.2648], ["H", 0.5, 0.8333, 0.2648], ["H", 0.5, 0.3333, 0.2648], ["H", 0.6667, 0.6667, 0.2648], ["H", 0.8333, 0.0, 0.2648], ["H", 0.6667, 0.1667, 0.2648], ["H", 0.8333, 0.5, 0.2648], ["H", 0.0, 0.8333, 0.2648], ["H", 0.0, 0.3333, 0.2648], ["O", 0.7493, 0.8649, 0.8552], ["O", 0.8953, 0.0172, 0.9021], ["Y", 0.2085, 0.7096, 0.8604], ["Zr", 0.1227, 0.5941, 0.7485], ["Y", 0.6714, 0.5569, 0.7458], ["O", 0.1764, 0.3371, 0.9652], ["O", 0.6846, 0.8777, 0.7143], ["Zr", 0.0458, 0.3428, 0.81], ["O", 0.4871, 0.4833, 0.6534], ["O", 0.6713, 0.344, 0.9639], ["O", 0.8887, 0.2425, 0.7771], ["O", 0.7575, 0.3572, 0.9036], ["O", 0.1596, 0.8322, 0.6524], ["O", 0.9403, 0.022, 0.7885], ["O", 0.4345, 0.1825, 0.8262], ["O", 0.7891, 0.1569, 0.7196], ["Y", 0.8632, 0.5293, 0.6837], ["N", 0.0196, 0.5083, 0.958], ["O", 0.5198, 0.6804, 0.9112], ["O", 0.2047, 0.803, 0.7607], ["Zr", 0.9889, 0.1556, 0.9367], ["N", 0.1556, 0.328, 0.9104], ["N", 0.8546, 0.5108, 0.7709], ["Y", 0.3441, 0.5281, 0.6854], ["O", 0.6594, 0.4597, 0.8413], ["O", 0.6765, 0.3792, 0.7155], ["N", 0.1497, 0.051, 0.8723], ["Zr", 0.7735, 0.8489, 0.8073], ["O", 0.0452, 0.5228, 0.8331], ["O", 0.5649, 0.6208, 0.815], ["Y", 0.2446, 0.2793, 0.7558], ["Zr", 0.7811, 0.0645, 0.8683], ["O", 0.3755, 0.6591, 0.851], ["Y", 0.8251, 0.8322, 0.6846], ["Zr", 0.17, 0.2515, 0.8666], ["Y", 0.4036, 0.6854, 0.8033], ["Y", 0.0172, 0.8596, 0.7496], ["N", 0.2324, 0.3023, 0.8182], ["N", 0.8332, 0.177, 0.9589], ["O", 0.2475, 0.6509, 0.7103], ["O", 0.9592, 0.4444, 0.7198], ["O", 0.3693, 0.205, 0.718], ["O", 0.6574, 0.8402, 0.6545], ["O", 0.333, 0.6823, 0.6534], ["Zr", 0.6669, 0.196, 0.9353], ["O", 0.2569, 0.6925, 0.9082], ["N", 0.9812, 0.0214, 0.7229], ["Y", 0.1926, 0.0159, 0.8194], ["O", 0.1711, 0.3357, 0.6545], ["O", 0.1785, 0.8393, 0.9626], ["O", 0.0024, 0.4862, 0.6547], ["Y", 0.3755, 0.3349, 0.9291], ["O", 0.6595, 0.8448, 0.9631], ["Y", 0.9877, 0.2999, 0.6869], ["Zr", 0.3662, 0.0286, 0.74], ["O", 0.1861, 0.9197, 0.7096], ["N", 0.9593, 0.804, 0.8304], ["N", 0.8123, 0.1527, 0.6569], ["Zr", 0.1869, 0.5155, 0.9362], ["N", 0.6152, 0.9092, 0.7981], ["Zr", 0.6483, 0.0067, 0.6845], ["O", 0.4175, 0.3801, 0.8756], ["O", 0.7755, 0.7747, 0.765], ["O", 0.2205, 0.0641, 0.7707], ["Zr", 0.9479, 0.8628, 0.8744], ["O", 0.5069, 0.0135, 0.9627], ["O", 0.1903, 0.3267, 0.7115], ["N", 0.4653, 0.9693, 0.7107], ["O", 0.3515, 0.1816, 0.6547], ["O", 0.8389, 0.6723, 0.9626], ["Zr", 0.4569, 0.3821, 0.8157], ["O", 0.7643, 0.67, 0.901], ["O", 0.8277, 0.6699, 0.6529], ["O", 0.4823, 0.9794, 0.653], ["Y", 0.5618, 0.625, 0.8672], ["N", 0.2014, 0.5026, 0.7769], ["Zr", 0.6673, 0.6839, 0.9407], ["Y", 0.1664, 0.1053, 0.688], ["O", 0.8689, 0.6925, 0.715], ["O", 0.331, 0.8854, 0.824], ["Y", 0.2209, 0.9821, 0.9271], ["Y", 0.4734, 0.8388, 0.9298], ["Zr", 0.5118, 0.3427, 0.6849], ["O", 0.344, 0.6652, 0.9646], ["O", 0.9969, 0.9933, 0.6538], ["Y", 0.8716, 0.566, 0.8192], ["O", 0.6552, 0.1381, 0.846], ["N", 0.5132, 0.5051, 0.9607], ["O", 0.0179, 0.0123, 0.9618], ["O", 0.5156, 0.5089, 0.7092], ["Y", 0.5657, 0.264, 0.8705], ["Zr", 0.299, 0.8308, 0.6831], ["Zr", 0.5357, 0.0434, 0.8095], ["O", 0.6365, 0.0343, 0.9042], ["Y", 0.8996, 0.5762, 0.9246], ["O", 0.6686, 0.3533, 0.6548], ["Zr", 0.7772, 0.3142, 0.75], ["Zr", 0.822, 0.0163, 0.7473], ["N", 0.9692, 0.2195, 0.8504], ["O", 0.0566, 0.7731, 0.8973], ["O", 0.3162, 0.1624, 0.9629], ["O", 0.4472, 0.1594, 0.9129], ["O", 0.5622, 0.1472, 0.7687], ["O", 0.4702, 0.395, 0.7718]]}, "structure_after_r2scan": {"lattice_angstrom": [[9.228, 5.328, 0.0], [-9.228, 5.328, 0.0], [0.0, 0.0, 44.456]], "sites_fractional": [["Si", 0.0009, 0.4949, 0.617], ["Si", 0.1628, 0.8318, 0.6157], ["Si", 0.9966, 0.997, 0.6166], ["Si", 0.1653, 0.3325, 0.6166], ["Si", 0.3328, 0.6679, 0.616], ["Si", 0.335, 0.167, 0.6167], ["Si", 0.4972, 0.4959, 0.6164], ["Si", 0.6635, 0.8325, 0.6168], ["Si", 0.4954, 0.9956, 0.6161], ["Si", 0.6658, 0.3336, 0.6167], ["Si", 0.8316, 0.6648, 0.616], ["Si", 0.8272, 0.1612, 0.6185], ["C", 0.1646, 0.6647, 0.6025], ["C", 0.3311, 0.9992, 0.6024], ["C", 0.1662, 0.1651, 0.6034], ["C", 0.3323, 0.4998, 0.6027], ["C", 0.499, 0.8322, 0.6018], ["C", 0.4997, 0.3322, 0.6021], ["C", 0.6638, 0.6647, 0.6031], ["C", 0.831, 0.9977, 0.6027], ["C", 0.663, 0.1652, 0.6033], ["C", 0.8342, 0.4984, 0.6029], ["C", 0.9971, 0.8317, 0.602], ["C", 0.9969, 0.3282, 0.6028], ["Si", 0.1661, 0.666, 0.56], ["Si", 0.3331, 0.0002, 0.5599], ["Si", 0.1664, 0.1662, 0.5603], ["Si", 0.3332, 0.5001, 0.56], ["Si", 0.5, 0.8331, 0.5597], ["Si", 0.5, 0.3329, 0.5598], ["Si", 0.666, 0.6665, 0.5601], ["Si", 0.8329, 0.9997, 0.5602], ["Si", 0.6661, 0.1665, 0.5603], ["Si", 0.8337, 0.4995, 0.5601], ["Si", 0.9993, 0.8331, 0.5597], ["Si", 0.9991, 0.332, 0.5603], ["C", 0.1667, 0.5, 0.5458], ["C", 0.3333, 0.8333, 0.5458], ["C", 0.1667, 1.0, 0.5458], ["C", 0.3333, 0.3333, 0.5458], ["C", 0.5, 0.6667, 0.5458], ["C", 0.5, 0.1667, 0.5458], ["C", 0.6667, 0.5, 0.5458], ["C", 0.8333, 0.8333, 0.5458], ["C", 0.6667, 1.0, 0.5458], ["C", 0.8333, 0.3333, 0.5458], ["C", 0.0, 0.6667, 0.5458], ["C", 0.0, 0.1667, 0.5458], ["Si", 0.1667, 0.5, 0.5032], ["Si", 0.3333, 0.8333, 0.5032], ["Si", 0.1667, 1.0, 0.5032], ["Si", 0.3333, 0.3333, 0.5032], ["Si", 0.5, 0.6667, 0.5032], ["Si", 0.5, 0.1667, 0.5032], ["Si", 0.6667, 0.5, 0.5032], ["Si", 0.8333, 0.8333, 0.5032], ["Si", 0.6667, 1.0, 0.5032], ["Si", 0.8333, 0.3333, 0.5032], ["Si", 0.0, 0.6667, 0.5032], ["Si", 0.0, 0.1667, 0.5032], ["C", 0.1667, 0.6667, 0.489], ["C", 0.3333, 0.0, 0.489], ["C", 0.1667, 0.1667, 0.489], ["C", 0.3333, 0.5, 0.489], ["C", 0.5, 0.8333, 0.489], ["C", 0.5, 0.3333, 0.489], ["C", 0.6667, 0.6667, 0.489], ["C", 0.8333, 0.0, 0.489], ["C", 0.6667, 0.1667, 0.489], ["C", 0.8333, 0.5, 0.489], ["C", 0.0, 0.8333, 0.489], ["C", 0.0, 0.3333, 0.489], ["Si", 0.1667, 0.6667, 0.4465], ["Si", 0.3333, 0.0, 0.4465], ["Si", 0.1667, 0.1667, 0.4465], ["Si", 0.3333, 0.5, 0.4465], ["Si", 0.5, 0.8333, 0.4465], ["Si", 0.5, 0.3333, 0.4465], ["Si", 0.6667, 0.6667, 0.4465], ["Si", 0.8333, 0.0, 0.4465], ["Si", 0.6667, 0.1667, 0.4465], ["Si", 0.8333, 0.5, 0.4465], ["Si", 0.0, 0.8333, 0.4465], ["Si", 0.0, 0.3333, 0.4465], ["C", 1.0, 0.5, 0.4325], ["C", 0.1667, 0.8333, 0.4325], ["C", 0.0, 0.0, 0.4325], ["C", 0.1667, 0.3333, 0.4325], ["C", 0.3333, 0.6667, 0.4325], ["C", 0.3333, 0.1667, 0.4325], ["C", 0.5, 0.5, 0.4325], ["C", 0.6667, 0.8333, 0.4325], ["C", 0.5, 1.0, 0.4325], ["C", 0.6667, 0.3333, 0.4325], ["C", 0.8333, 0.6667, 0.4325], ["C", 0.8333, 0.1667, 0.4325], ["Si", 1.0, 0.5, 0.3899], ["Si", 0.1667, 0.8333, 0.3899], ["Si", 0.0, 0.0, 0.3899], ["Si", 0.1667, 0.3333, 0.3899], ["Si", 0.3333, 0.6667, 0.3899], ["Si", 0.3333, 0.1667, 0.3899], ["Si", 0.5, 0.5, 0.3899], ["Si", 0.6667, 0.8333, 0.3899], ["Si", 0.5, 1.0, 0.3899], ["Si", 0.6667, 0.3333, 0.3899], ["Si", 0.8333, 0.6667, 0.3899], ["Si", 0.8333, 0.1667, 0.3899], ["C", 0.1667, 0.6667, 0.3757], ["C", 0.3333, 0.0, 0.3757], ["C", 0.1667, 0.1667, 0.3757], ["C", 0.3333, 0.5, 0.3757], ["C", 0.5, 0.8333, 0.3757], ["C", 0.5, 0.3333, 0.3757], ["C", 0.6667, 0.6667, 0.3757], ["C", 0.8333, 0.0, 0.3757], ["C", 0.6667, 0.1667, 0.3757], ["C", 0.8333, 0.5, 0.3757], ["C", 0.0, 0.8333, 0.3757], ["C", 0.0, 0.3333, 0.3757], ["H", 0.1667, 0.6667, 0.3516], ["H", 0.3333, 0.0, 0.3516], ["H", 0.1667, 0.1667, 0.3516], ["H", 0.3333, 0.5, 0.3516], ["H", 0.5, 0.8333, 0.3516], ["H", 0.5, 0.3333, 0.3516], ["H", 0.6667, 0.6667, 0.3516], ["H", 0.8333, 0.0, 0.3516], ["H", 0.6667, 0.1667, 0.3516], ["H", 0.8333, 0.5, 0.3516], ["H", 0.0, 0.8333, 0.3516], ["H", 0.0, 0.3333, 0.3516], ["Si", 0.0042, 0.5007, 0.9972], ["Si", 0.1705, 0.8329, 0.9995], ["Si", 0.0038, 0.0004, 0.9998], ["Si", 0.1679, 0.3334, 0.0022], ["Si", 0.3351, 0.6666, 0.0016], ["Si", 0.3305, 0.1655, 0.9998], ["Si", 0.5008, 0.4991, 0.9986], ["Si", 0.6663, 0.838, 0.0005], ["Si", 0.5003, 0.0036, 0.0003], ["Si", 0.6679, 0.3375, 0.0001], ["Si", 0.8368, 0.6687, 0.0], ["Si", 0.8341, 0.1698, 0.9983], ["C", 0.1678, 0.6661, 0.0139], ["C", 0.3339, 0.0013, 0.014], ["C", 0.1665, 0.1661, 0.0149], ["C", 0.3361, 0.5004, 0.0146], ["C", 0.5004, 0.8363, 0.0143], ["C", 0.4992, 0.333, 0.0136], ["C", 0.6682, 0.6692, 0.0131], ["C", 0.8358, 0.0023, 0.013], ["C", 0.668, 0.1694, 0.0137], ["C", 0.837, 0.5023, 0.0132], ["C", 0.0029, 0.8341, 0.0135], ["C", 0.0001, 0.3343, 0.0138], ["Si", 0.1662, 0.666, 0.0564], ["Si", 0.3335, 0.0003, 0.0565], ["Si", 0.1665, 0.1662, 0.0569], ["Si", 0.3341, 0.4999, 0.0568], ["Si", 0.4999, 0.834, 0.0568], ["Si", 0.4995, 0.333, 0.0563], ["Si", 0.6667, 0.6668, 0.0562], ["Si", 0.834, 0.0007, 0.0562], ["Si", 0.6671, 0.1672, 0.0563], ["Si", 0.8346, 0.5004, 0.0561], ["Si", 0.0005, 0.8335, 0.0564], ["Si", 0.9994, 0.3336, 0.0563], ["C", 0.1667, 0.5, 0.0707], ["C", 0.3333, 0.8333, 0.0707], ["C", 0.1667, 1.0, 0.0707], ["C", 0.3333, 0.3333, 0.0707], ["C", 0.5, 0.6667, 0.0707], ["C", 0.5, 0.1667, 0.0707], ["C", 0.6667, 0.5, 0.0707], ["C", 0.8333, 0.8333, 0.0707], ["C", 0.6667, 1.0, 0.0707], ["C", 0.8333, 0.3333, 0.0707], ["C", 0.0, 0.6667, 0.0707], ["C", 0.0, 0.1667, 0.0707], ["Si", 0.1667, 0.5, 0.1133], ["Si", 0.3333, 0.8333, 0.1133], ["Si", 0.1667, 1.0, 0.1133], ["Si", 0.3333, 0.3333, 0.1133], ["Si", 0.5, 0.6667, 0.1133], ["Si", 0.5, 0.1667, 0.1133], ["Si", 0.6667, 0.5, 0.1133], ["Si", 0.8333, 0.8333, 0.1133], ["Si", 0.6667, 1.0, 0.1133], ["Si", 0.8333, 0.3333, 0.1133], ["Si", 0.0, 0.6667, 0.1133], ["Si", 0.0, 0.1667, 0.1133], ["C", 0.1667, 0.6667, 0.1275], ["C", 0.3333, 0.0, 0.1275], ["C", 0.1667, 0.1667, 0.1275], ["C", 0.3333, 0.5, 0.1275], ["C", 0.5, 0.8333, 0.1275], ["C", 0.5, 0.3333, 0.1275], ["C", 0.6667, 0.6667, 0.1275], ["C", 0.8333, 0.0, 0.1275], ["C", 0.6667, 0.1667, 0.1275], ["C", 0.8333, 0.5, 0.1275], ["C", 0.0, 0.8333, 0.1275], ["C", 0.0, 0.3333, 0.1275], ["Si", 0.1667, 0.6667, 0.1699], ["Si", 0.3333, 0.0, 0.1699], ["Si", 0.1667, 0.1667, 0.1699], ["Si", 0.3333, 0.5, 0.1699], ["Si", 0.5, 0.8333, 0.1699], ["Si", 0.5, 0.3333, 0.1699], ["Si", 0.6667, 0.6667, 0.1699], ["Si", 0.8333, 0.0, 0.1699], ["Si", 0.6667, 0.1667, 0.1699], ["Si", 0.8333, 0.5, 0.1699], ["Si", 0.0, 0.8333, 0.1699], ["Si", 0.0, 0.3333, 0.1699], ["C", 1.0, 0.5, 0.1839], ["C", 0.1667, 0.8333, 0.1839], ["C", 0.0, 0.0, 0.1839], ["C", 0.1667, 0.3333, 0.1839], ["C", 0.3333, 0.6667, 0.1839], ["C", 0.3333, 0.1667, 0.1839], ["C", 0.5, 0.5, 0.1839], ["C", 0.6667, 0.8333, 0.1839], ["C", 0.5, 1.0, 0.1839], ["C", 0.6667, 0.3333, 0.1839], ["C", 0.8333, 0.6667, 0.1839], ["C", 0.8333, 0.1667, 0.1839], ["Si", 1.0, 0.5, 0.2265], ["Si", 0.1667, 0.8333, 0.2265], ["Si", 0.0, 0.0, 0.2265], ["Si", 0.1667, 0.3333, 0.2265], ["Si", 0.3333, 0.6667, 0.2265], ["Si", 0.3333, 0.1667, 0.2265], ["Si", 0.5, 0.5, 0.2265], ["Si", 0.6667, 0.8333, 0.2265], ["Si", 0.5, 1.0, 0.2265], ["Si", 0.6667, 0.3333, 0.2265], ["Si", 0.8333, 0.6667, 0.2265], ["Si", 0.8333, 0.1667, 0.2265], ["C", 0.1667, 0.6667, 0.2407], ["C", 0.3333, 0.0, 0.2407], ["C", 0.1667, 0.1667, 0.2407], ["C", 0.3333, 0.5, 0.2407], ["C", 0.5, 0.8333, 0.2407], ["C", 0.5, 0.3333, 0.2407], ["C", 0.6667, 0.6667, 0.2407], ["C", 0.8333, 0.0, 0.2407], ["C", 0.6667, 0.1667, 0.2407], ["C", 0.8333, 0.5, 0.2407], ["C", 0.0, 0.8333, 0.2407], ["C", 0.0, 0.3333, 0.2407], ["H", 0.1667, 0.6667, 0.2648], ["H", 0.3333, 0.0, 0.2648], ["H", 0.1667, 0.1667, 0.2648], ["H", 0.3333, 0.5, 0.2648], ["H", 0.5, 0.8333, 0.2648], ["H", 0.5, 0.3333, 0.2648], ["H", 0.6667, 0.6667, 0.2648], ["H", 0.8333, 0.0, 0.2648], ["H", 0.6667, 0.1667, 0.2648], ["H", 0.8333, 0.5, 0.2648], ["H", 0.0, 0.8333, 0.2648], ["H", 0.0, 0.3333, 0.2648], ["O", 0.7435, 0.853, 0.8553], ["O", 0.8887, 0.0071, 0.9038], ["Y", 0.2184, 0.6817, 0.8579], ["Zr", 0.1164, 0.5766, 0.7487], ["Y", 0.6736, 0.5405, 0.7457], ["O", 0.1692, 0.3315, 0.9652], ["O", 0.6798, 0.8618, 0.7144], ["Zr", 0.0484, 0.3267, 0.8084], ["O", 0.4879, 0.4796, 0.6535], ["O", 0.6721, 0.3442, 0.9631], ["O", 0.8906, 0.2195, 0.776], ["O", 0.7505, 0.3433, 0.9033], ["O", 0.1623, 0.836, 0.6523], ["O", 0.9542, 0.9971, 0.7895], ["O", 0.4173, 0.1493, 0.8253], ["O", 0.7875, 0.1402, 0.7194], ["Y", 0.8616, 0.517, 0.6832], ["N", 0.0185, 0.5025, 0.958], ["O", 0.5233, 0.6849, 0.9097], ["O", 0.2011, 0.7863, 0.7604], ["Zr", 0.9884, 0.1519, 0.9375], ["N", 0.1578, 0.3237, 0.9099], ["N", 0.8626, 0.4946, 0.7703], ["Y", 0.3413, 0.5179, 0.6851], ["O", 0.657, 0.4216, 0.8392], ["O", 0.6745, 0.3635, 0.7151], ["N", 0.1384, 0.0411, 0.8724], ["Zr", 0.7738, 0.8257, 0.8079], ["O", 0.0445, 0.5037, 0.8312], ["O", 0.5779, 0.6079, 0.8157], ["Y", 0.2568, 0.2751, 0.7537], ["Zr", 0.7816, 0.0525, 0.869], ["O", 0.3578, 0.601, 0.8486], ["Y", 0.8222, 0.8208, 0.6847], ["Zr", 0.1681, 0.2441, 0.8672], ["Y", 0.4096, 0.6653, 0.8014], ["Y", 0.0168, 0.8451, 0.7491], ["N", 0.2281, 0.2774, 0.8171], ["N", 0.8307, 0.1715, 0.959], ["O", 0.236, 0.6328, 0.7093], ["O", 0.9553, 0.4267, 0.7189], ["O", 0.3705, 0.1889, 0.7172], ["O", 0.6593, 0.8357, 0.6542], ["O", 0.3345, 0.6764, 0.6532], ["Zr", 0.6649, 0.1883, 0.936], ["O", 0.2561, 0.6837, 0.9069], ["N", 0.9754, 0.0025, 0.7224], ["Y", 0.1565, 0.0232, 0.8163], ["O", 0.1705, 0.3385, 0.6536], ["O", 0.1785, 0.8337, 0.9631], ["O", 0.0032, 0.4829, 0.6541], ["Y", 0.3815, 0.3244, 0.9284], ["O", 0.6553, 0.8403, 0.963], ["Y", 0.9885, 0.2869, 0.6862], ["Zr", 0.3662, 0.0138, 0.7402], ["O", 0.1848, 0.9041, 0.7098], ["N", 0.9496, 0.7857, 0.8315], ["N", 0.809, 0.1472, 0.6567], ["Zr", 0.1861, 0.5098, 0.9366], ["N", 0.6287, 0.8953, 0.7932], ["Zr", 0.6466, 0.9958, 0.684], ["O", 0.4193, 0.363, 0.8743], ["O", 0.7792, 0.7556, 0.7653], ["O", 0.2221, 0.0546, 0.7685], ["Zr", 0.9418, 0.8485, 0.8753], ["O", 0.5046, 0.0094, 0.9629], ["O", 0.1912, 0.3078, 0.7095], ["N", 0.4612, 0.9509, 0.7103], ["O", 0.3484, 0.178, 0.6543], ["O", 0.8356, 0.6717, 0.9625], ["Zr", 0.4571, 0.3547, 0.8165], ["O", 0.7508, 0.6487, 0.901], ["O", 0.83, 0.6634, 0.6528], ["O", 0.482, 0.9758, 0.653], ["Y", 0.558, 0.6065, 0.8674], ["N", 0.2043, 0.4836, 0.7751], ["Zr", 0.6631, 0.6801, 0.9402], ["Y", 0.1643, 0.0836, 0.688], ["O", 0.8663, 0.6781, 0.7145], ["O", 0.3576, 0.8365, 0.8218], ["Y", 0.2083, 0.9702, 0.9276], ["Y", 0.4693, 0.8347, 0.9299], ["Zr", 0.5091, 0.3323, 0.6846], ["O", 0.3407, 0.662, 0.9645], ["O", 0.9932, 0.9898, 0.6538], ["Y", 0.8709, 0.5471, 0.8191], ["O", 0.6518, 0.1125, 0.8445], ["N", 0.5072, 0.5011, 0.9598], ["O", 0.0154, 0.0073, 0.9621], ["O", 0.509, 0.4925, 0.7105], ["Y", 0.558, 0.2309, 0.87], ["Zr", 0.2943, 0.8173, 0.6826], ["Zr", 0.5385, 0.0174, 0.8076], ["O", 0.6306, 0.0311, 0.9035], ["Y", 0.8881, 0.562, 0.9261], ["O", 0.6662, 0.3485, 0.6543], ["Zr", 0.7768, 0.2953, 0.7491], ["Zr", 0.8156, 0.9964, 0.7479], ["N", 0.9678, 0.2037, 0.8493], ["O", 0.0427, 0.7652, 0.9009], ["O", 0.314, 0.1584, 0.9629], ["O", 0.4369, 0.1429, 0.9127], ["O", 0.5632, 0.1307, 0.7676], ["O", 0.4764, 0.3837, 0.7728]]}, "definitions": "The barrier for holes is the channel's valence edge less the insulator's, and that for electrons is the insulator's conduction edge less the channel's. By our own rule, the glass's valence edge passes over one filled level for every 20 anions, which in oxides usually puts it 0.2 to 0.7 eV under the highest, and with nitrogen can put it further. Its conduction edge passes over up to as many empty levels that are spread over fewer than ten atoms.", "run_times": ["r²SCAN and HSE06 on the channel's crystal (8 atoms): 8 s on 16 vCPUs (Intel Xeon).", "melt, quench and vibrations of the glass with PET-MAD, 6 runs (99 atoms): 1,512 to 1,624 s each on 4 vCPUs (AMD EPYC).", "r²SCAN relaxation of the glass in the DFT code, 6 runs (99 atoms): 198 to 818 s each on 16 vCPUs (AMD EPYC, Intel Xeon).", "levels of the glass in the DFT code, once with HSE06 and twice with dielectric-dependent PBE0, 6 runs (99 atoms): 198 to 499 s each on 16 vCPUs (AMD EPYC, Intel Xeon).", "melt and quench of the insulator on the channel with PET-MAD, 10 runs (272 atoms): 671 to 1,394 s each on 16 vCPUs (AMD EPYC, Intel Xeon).", "r²SCAN relaxation of the stack in the DFT code, 10 runs (368 atoms): 184 to 492 s each on 16 vCPUs (AMD EPYC, Intel Xeon)."]}